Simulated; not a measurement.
{"material": "amorphous SiO₂/largely crystalline HfO₂ with an oxide layer of U, at 10.9×10¹⁴ cations/cm²", "family": "thinner and thicker dipole layers between amorphous silica and largely crystalline hafnia", "design": {"dopant": "U", "codopant": null, "share": 50, "cations": 12}, "added_cations_1e14_per_cm2": {"U": 10.88}, "method": "Learned potentials made this structure. NEP89 quenched the two films, and PET-MAD relaxed them, and then, with every mass set to 25 u, melted the middle of the stack at 5000 K, held it at 3200 K for 4.5 ps, cooled it to 1400 K in 9 ps and then to 100 K, and relaxed it. r²SCAN at 500 eV (PAW, Γ point, dipole correction) then relaxed it for up to 12 steps, towards 0.12 eV/Å. Atoms tagged 0 stayed where the potentials put them, and those tagged 2 moved as one body. The undoped stacks' and crystalline oxides' values were calculated beforehand in the DFT code, with the same PAW files. A threshold shift is the vacuum step of a blank, which is the same stack with a layer of HfO₂, less this stack's. The blank's layer has as many cations as this one. What HSE06 adds to the blank is taken from a blank with eight. No cell was tested for whether bonds still join the silica to the hafnia.", "check_against_measurements": "At this dose the method failed its check. With La, Al and Y, mean shifts from the blank were 0.37 V off, where predicting no shift gives 0.29, though the three came out in the measured order. From the stack with no layer, which wasn't the check's zero, they were 0.20 V off. The measured values were interpolated or scaled from other doses, and the other elements and quantities are unchecked at this one. No measured shift was compared for U.", "limits": "There is no silicon channel, gate metal or fixed charge, and the layer was put at the interface by hand. The potentials have no explicit long-range electrostatics. PET-MAD's energies favour large dipoles more than r²SCAN's do, so it probably exaggerates differences between layers. The slab's free faces can set its gap. The melt's height is fixed by an assumed volume for each oxide, which the added thickness mostly repeats.", "note": "This is one small glass. Its step scatters from glass to glass by 0.6 to 1.2 V, depending on the layer, so only the mean of many is a prediction. A state's shares are as the DFT code divides it among the atoms, and another division would give other shares.", "zero_of_the_shifts": "The blank only adds HfO₂ to HfO₂, which should shift nothing, yet its vacuum step lies 0.41 ± 0.05 V from that of the stack with no layer, for an unknown cause. So the zero of these shifts is unsure by about that much, and those from the blank were mostly more negative than the measured ones. This layer's mean shift is negative from the blank and positive from the stack with no layer, so the calculation doesn't show which way it moves a threshold.", "threshold_shift_of_all_cells_V": {"mean": -0.301, "standard_error": 0.068, "cells": 117, "mean_from_the_stack_with_no_layer": 0.096}, "r2SCAN": {"vacuum_step_hafnia_less_silica_eV": -0.628, "slab_gap_eV": 0.779, "highest_filled_state_shares": {"Si": 0.0, "O": 0.94, "Hf": 0.06, "U": 0.0}, "lowest_empty_state_shares": {"Si": 0.0, "O": 0.09, "Hf": 0.0, "U": 0.9}, "threshold_shift_V": -1.169, "largest_force_left_eV_per_angstrom": 0.544, "dopants": {"U": {"effective_coordination_number": 4.02, "oxygen_bond_angstrom": 1.971, "share_of_its_oxygens_on_Si": 0.12, "share_of_its_oxygens_on_Hf": 0.46}}, "Si_O_Si_bridges": 45, "oxygens_on_one_Si": 6, "O_O_bonds": 0}, "structure_from_the_learned_potentials": {"cell_angstrom": [10.5, 10.5, 33.0], "elements": "Si O Si O O O O Si Si Si O Si Si O O O O O Si O O O Si Si O O Si O O Si Si O Si O O O O O Si O O Si O O O O O Si Si O O O O Si Si O O O O O O Si Si O O O O Si O Si O O O Hf Hf O Hf Hf O Hf Hf O O O O O O O O O Hf Hf Hf O O O O O O O Hf Hf Hf Hf O O O O Hf O O O Hf O O Hf O O O O O Hf O O O O O Hf O O O O Hf O Hf Hf Hf Hf O O O O O Hf U O O O O U O O O O U U U O U O O O O O O O O O U O O O O O O U U O O O O O U O O O O U O U O O", "tags": "111110010000110110011101010101100001001110000101001011000001110010111011222111211211211111222111121211121212111112122212112122121112111112111221111111111111111111111111111111111111111111111111", "positions_angstrom": [[4.187, 8.268, 11.195], [5.676, 5.471, 13.748], [1.69, 4.315, 10.662], [3.65, 1.353, 11.866], [7.128, 0.458, 9.736], [4.228, 0.771, 6.131], [3.615, 0.023, 8.486], [10.219, 6.51, 10.244], [8.544, 1.323, 6.247], [1.654, 8.799, 6.752], [7.317, 7.693, 6.229], [6.32, 3.353, 6.284], [7.365, 5.59, 9.92], [1.861, 7.448, 13.814], [10.498, 6.438, 8.673], [5.205, 4.809, 9.085], [8.779, 5.932, 10.575], [3.289, 8.769, 6.582], [4.272, 9.977, 7.101], [5.351, 9.267, 10.661], [1.397, 0.847, 12.822], [6.345, 6.014, 11.122], [1.027, 1.058, 5.963], [5.994, 3.387, 9.197], [3.034, 5.487, 8.148], [7.42, 3.964, 9.71], [7.544, 6.204, 6.871], [10.246, 8.042, 10.663], [8.376, 9.32, 8.112], [4.705, 4.191, 13.873], [5.126, 1.955, 11.759], [3.107, 3.1, 7.258], [0.102, 6.146, 7.093], [7.594, 2.522, 5.699], [7.888, 10.376, 5.832], [7.353, 7.318, 13.277], [9.104, 5.886, 6.564], [1.35, 9.315, 8.293], [2.102, 1.524, 11.541], [9.65, 10.485, 10.202], [0.773, 5.579, 11.06], [2.081, 4.222, 7.793], [1.308, 1.248, 7.568], [0.946, 4.78, 6.785], [2.177, 1.953, 5.184], [1.53, 3.037, 11.622], [8.712, 1.345, 7.892], [6.63, 10.155, 11.052], [7.343, 9.203, 6.832], [6.665, 4.953, 6.291], [2.051, 9.953, 21.705], [1.139, 9.95, 5.704], [6.188, 0.792, 12.121], [3.901, 5.665, 9.503], [8.544, 0.18, 9.016], [5.803, 9.532, 7.223], [6.145, 2.661, 7.762], [0.892, 7.412, 6.443], [7.179, 6.339, 8.45], [5.764, 10.143, 17.723], [1.36, 3.763, 9.171], [9.515, 9.296, 11.36], [2.012, 0.276, 8.68], [4.918, 3.121, 5.446], [3.225, 4.822, 10.72], [10.025, 1.533, 5.602], [1.743, 0.854, 10.134], [6.094, 6.572, 12.642], [5.263, 2.418, 10.22], [3.613, 2.255, 5.957], [3.972, 7.215, 9.944], [2.873, 9.034, 11.744], [2.076, 9.603, 25.967], [9.082, 7.932, 27.097], [0.343, 5.495, 25.488], [5.916, 2.336, 18.74], [9.078, 2.607, 24.881], [7.153, 5.066, 22.019], [9.091, 4.506, 25.994], [3.694, 0.246, 22.782], [5.482, 7.749, 23.333], [7.333, 6.687, 27.225], [7.466, 5.545, 19.923], [7.358, 1.09, 24.641], [5.58, 1.539, 26.671], [9.227, 4.563, 21.974], [7.16, 6.207, 23.603], [5.278, 4.182, 21.998], [0.457, 1.409, 20.911], [4.344, 4.059, 19.595], [3.823, 0.204, 26.504], [7.324, 0.203, 26.515], [5.579, 7.94, 27.09], [3.704, 8.943, 23.771], [3.841, 3.547, 24.477], [0.801, 10.382, 15.057], [2.071, 1.507, 23.164], [3.834, 9.126, 27.807], [5.736, 6.627, 21.652], [9.083, 1.536, 26.687], [0.342, 0.363, 22.774], [9.452, 2.787, 20.891], [7.417, 0.351, 22.584], [3.843, 5.498, 25.487], [3.831, 6.31, 23.512], [2.082, 1.54, 26.669], [2.472, 3.997, 17.596], [2.071, 7.033, 25.29], [1.83, 0.22, 19.886], [3.997, 1.036, 24.697], [9.102, 1.772, 22.796], [7.993, 3.802, 14.13], [2.074, 2.61, 24.901], [5.593, 4.512, 25.984], [0.706, 6.04, 23.459], [0.322, 0.202, 26.514], [5.573, 7.032, 25.284], [3.832, 6.685, 27.228], [0.315, 4.191, 13.752], [0.328, 9.122, 27.815], [5.56, 1.464, 22.753], [5.363, 9.276, 19.794], [7.322, 9.124, 27.816], [8.034, 6.227, 15.915], [2.092, 4.51, 25.986], [0.333, 6.681, 27.234], [7.309, 3.627, 24.244], [7.348, 5.496, 25.487], [2.152, 7.13, 21.496], [2.476, 4.647, 21.466], [1.486, 2.659, 15.484], [5.581, 9.604, 25.955], [3.894, 10.114, 16.924], [0.157, 1.076, 24.716], [0.444, 5.668, 21.516], [9.216, 8.711, 20.071], [5.583, 2.591, 24.894], [2.078, 7.935, 27.096], [4.805, 9.33, 21.63], [0.584, 9.261, 19.281], [0.334, 3.56, 24.461], [9.085, 7.028, 25.289], [9.076, 9.599, 25.97], [2.003, 7.807, 23.412], [1.431, 5.314, 14.708], [9.833, 7.188, 21.094], [2.395, 6.163, 15.98], [3.5, 9.897, 14.905], [0.12, 4.994, 16.813], [0.934, 7.48, 17.732], [8.057, 9.366, 15.331], [5.262, 3.191, 12.741], [4.962, 3.54, 15.323], [9.916, 6.55, 14.027], [7.492, 1.047, 17.99], [0.51, 3.345, 17.834], [5.365, 2.489, 20.812], [4.782, 7.505, 12.491], [7.148, 6.577, 18.379], [9.064, 10.015, 21.618], [1.22, 1.654, 18.374], [1.663, 6.447, 19.08], [8.626, 10.141, 18.422], [7.186, 8.318, 19.785], [0.074, 8.052, 16.151], [6.893, 9.173, 23.315], [7.884, 9.248, 11.549], [9.546, 2.53, 16.275], [0.107, 1.891, 14.474], [0.542, 9.083, 23.589], [3.555, 10.025, 19.015], [9.293, 7.3, 18.423], [3.751, 1.626, 17.118], [7.326, 3.026, 21.105], [3.656, 1.47, 20.842], [7.879, 4.179, 15.866], [4.498, 3.436, 17.411], [3.142, 4.559, 13.711], [8.042, 4.398, 17.684], [6.896, 2.136, 16.496], [0.221, 4.107, 19.907], [9.201, 1.374, 13.523], [3.762, 5.878, 20.864], [10.154, 9.256, 12.854], [4.531, 7.206, 19.586], [8.97, 2.28, 18.979], [6.362, 7.674, 17.224], [1.906, 9.36, 13.695], [2.521, 8.627, 17.144], [8.855, 7.934, 14.608], [5.538, 5.037, 17.424], [6.548, 0.468, 20.434]]}, "structure_after_r2SCAN": {"cell_angstrom": [10.5, 10.5, 33.0], "elements": "Si O Si O O O O Si Si Si O Si Si O O O O O Si O O O Si Si O O Si O O Si Si O Si O O O O O Si O O Si O O O O O Si Si O O O O Si Si O O O O O O Si Si O O O O Si O Si O O O Hf Hf O Hf Hf O Hf Hf O O O O O O O O O Hf Hf Hf O O O O O O O Hf Hf Hf Hf O O O O Hf O O O Hf O O Hf O O O O O Hf O O O O O Hf O O O O Hf O Hf Hf Hf Hf O O O O O Hf U O O O O U O O O O U U U O U O O O O O O O O O U O O O O O O U U O O O O O U O O O O U O U O O", "tags": "111110010000110110011101010101100001001110000101001011000001110010111011222111211211211111222111121211121212111112122212112122121112111112111221111111111111111111111111111111111111111111111111", "positions_angstrom": [[4.116, 8.234, 11.206], [5.732, 5.327, 13.569], [1.723, 4.293, 10.664], [3.619, 1.203, 11.827], [7.101, 0.435, 9.721], [4.228, 0.771, 6.131], [3.615, 0.023, 8.486], [10.233, 6.481, 10.24], [8.544, 1.323, 6.247], [1.654, 8.799, 6.752], [7.317, 7.693, 6.229], [6.32, 3.353, 6.284], [7.387, 5.587, 9.903], [1.69, 7.307, 13.885], [10.498, 6.438, 8.673], [5.201, 4.801, 9.078], [8.801, 5.887, 10.58], [3.289, 8.769, 6.582], [4.272, 9.977, 7.101], [5.262, 9.27, 10.708], [1.264, 0.782, 12.764], [6.371, 6.092, 11.07], [1.027, 1.058, 5.963], [5.987, 3.38, 9.215], [3.034, 5.487, 8.148], [7.418, 3.961, 9.711], [7.544, 6.204, 6.871], [10.226, 8.018, 10.645], [8.376, 9.32, 8.112], [4.729, 4.156, 14.038], [5.065, 1.896, 11.829], [3.107, 3.1, 7.258], [0.102, 6.146, 7.093], [7.594, 2.522, 5.699], [7.888, 10.376, 5.832], [7.216, 7.381, 13.336], [9.104, 5.886, 6.564], [1.35, 9.315, 8.293], [2.075, 1.459, 11.538], [9.608, 10.464, 10.238], [0.804, 5.564, 11.037], [2.081, 4.222, 7.793], [1.308, 1.248, 7.568], [0.946, 4.78, 6.785], [2.177, 1.953, 5.184], [1.618, 3.004, 11.617], [8.712, 1.345, 7.892], [6.581, 10.131, 11.031], [7.343, 9.203, 6.832], [6.665, 4.953, 6.291], [1.72, 9.682, 21.782], [1.139, 9.95, 5.704], [6.178, 0.762, 12.126], [3.903, 5.661, 9.496], [8.544, 0.18, 9.016], [5.803, 9.532, 7.223], [6.145, 2.661, 7.762], [0.892, 7.412, 6.443], [7.179, 6.339, 8.45], [5.5, 9.945, 17.611], [1.384, 3.746, 9.175], [9.439, 9.23, 11.346], [2.012, 0.276, 8.68], [4.918, 3.121, 5.446], [3.25, 4.824, 10.733], [10.025, 1.533, 5.602], [1.689, 0.828, 10.126], [6.05, 6.558, 12.591], [5.274, 2.492, 10.338], [3.613, 2.255, 5.957], [3.943, 7.215, 9.928], [2.762, 8.932, 11.78], [1.776, 9.462, 25.923], [8.782, 7.79, 27.054], [0.043, 5.354, 25.445], [5.724, 2.081, 18.539], [8.8, 2.476, 24.856], [6.96, 4.739, 22.128], [8.791, 4.364, 25.951], [3.394, 0.068, 22.796], [5.231, 7.721, 23.355], [7.032, 6.545, 27.181], [7.051, 5.3, 19.97], [7.048, 1.045, 24.621], [5.28, 1.398, 26.628], [8.995, 4.362, 21.847], [6.892, 6.089, 23.54], [5.032, 3.981, 21.796], [0.185, 1.203, 20.891], [3.839, 3.332, 19.568], [3.523, 0.063, 26.46], [7.024, 0.062, 26.472], [5.279, 7.799, 27.047], [3.398, 8.763, 23.837], [3.539, 3.433, 24.413], [0.621, 10.345, 14.97], [1.778, 1.325, 23.141], [3.534, 8.985, 27.764], [5.425, 6.448, 21.694], [8.782, 1.394, 26.644], [0.031, 0.207, 22.794], [9.186, 2.568, 20.783], [7.124, 0.318, 22.597], [3.542, 5.357, 25.444], [3.561, 6.09, 23.406], [1.781, 1.398, 26.626], [2.053, 3.727, 17.408], [1.771, 6.891, 25.247], [1.58, 0.032, 19.958], [3.699, 0.928, 24.67], [8.85, 1.646, 22.794], [8.399, 3.628, 14.141], [1.772, 2.475, 24.871], [5.293, 4.371, 25.941], [0.446, 5.909, 23.342], [0.021, 0.06, 26.471], [5.273, 6.89, 25.241], [3.532, 6.543, 27.184], [0.431, 4.246, 13.49], [0.028, 8.98, 27.772], [5.216, 1.366, 22.746], [4.963, 8.96, 19.814], [7.022, 8.983, 27.772], [7.702, 6.092, 15.925], [1.792, 4.368, 25.942], [0.033, 6.539, 27.19], [7.004, 3.552, 24.043], [7.047, 5.355, 25.443], [2.004, 6.962, 21.457], [2.151, 4.47, 21.361], [1.051, 2.569, 15.361], [5.281, 9.463, 25.912], [3.613, 9.966, 16.921], [-0.126, 0.984, 24.698], [0.204, 5.528, 21.377], [8.849, 8.561, 20.15], [5.26, 2.451, 24.848], [1.778, 7.794, 27.052], [4.455, 8.979, 21.674], [0.227, 9.111, 19.358], [0.042, 3.443, 24.414], [8.785, 6.887, 25.246], [8.776, 9.458, 25.926], [1.629, 7.718, 23.362], [1.19, 5.227, 14.79], [9.527, 7.065, 21.138], [1.756, 6.114, 16.26], [3.275, 9.615, 14.913], [-0.519, 4.484, 16.646], [0.512, 7.462, 17.847], [7.75, 9.363, 15.561], [5.042, 2.978, 12.99], [5.338, 3.769, 15.5], [9.705, 6.466, 14.289], [7.346, 0.694, 17.383], [0.161, 2.96, 17.809], [5.127, 2.102, 20.627], [4.698, 7.427, 12.484], [6.65, 6.367, 18.477], [8.732, 9.923, 21.618], [1.088, 1.339, 18.332], [1.039, 6.26, 19.178], [8.235, 10.037, 18.485], [6.866, 8.128, 19.804], [-0.359, 8.244, 16.253], [6.592, 9.127, 23.338], [7.81, 9.167, 11.489], [9.125, 1.972, 16.222], [-0.243, 1.763, 14.311], [0.154, 8.939, 23.649], [3.292, 9.859, 18.968], [8.928, 7.164, 18.433], [3.567, 1.496, 16.858], [7.11, 2.67, 21.082], [3.356, 1.052, 20.869], [7.705, 4.03, 15.776], [4.172, 3.28, 17.446], [3.17, 4.538, 14.209], [7.211, 4.136, 17.53], [6.586, 1.664, 16.06], [-0.026, 3.842, 19.791], [8.942, 1.034, 13.38], [3.631, 5.65, 21.237], [10.056, 9.125, 12.858], [4.43, 7.028, 19.512], [8.844, 2.137, 18.78], [5.967, 7.448, 17.244], [1.698, 9.245, 13.661], [2.079, 8.58, 17.221], [8.587, 7.868, 14.824], [4.725, 5.009, 17.817], [6.116, 0.233, 20.602]]}, "run_times": ["melt and quench of 2 cells with the learned potential PET-MAD, 64 runs (192 atoms): 3,184 to 7,906 s each on 4 vCPUs (AMD EPYC, Intel Xeon).", "r²SCAN relaxation, 128 runs (192 atoms): 1,016 to 10,690 s each on 16 vCPUs (AMD EPYC, Intel Xeon).", "HSE06 single point, 4 runs (192 atoms): 844 to 1,442 s each on 16 vCPUs (AMD EPYC)."]}